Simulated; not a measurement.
{"formula": "Mg5CoO6", "space_group": "C2/m", "property": "band gap and magnetic moments under pressure", "method": {"name": "r²SCAN+U (U = 2.3 eV on Co), from cells of slightly less and more volume with the shape and atoms relaxed, at 0 K", "program": "dft", "known_error": "In our tests of r²SCAN on nine mostly stiff crystals without moments, the gap's dE/d ln V was on average 1.0 eV from the measured one and its dE/dP 7 meV per GPa, though a soft crystal's error per GPa can be many times that, and those tests say nothing of a magnet's slopes."}, "notes": ["The remaining notes are on the crystal's structure and ground state.", "In our tests on oxides, the gap in r²SCAN with a U missed measured ones by 0.5 eV on average, and was about as often too wide as too narrow.", "r²SCAN+U can choose the wrong magnetic order, or give one to a crystal that really has none."], "structure": {"cell": {"a": 5.159, "b": 8.944, "c": 5.165, "beta": 109.53}, "sites": [["Mg", "2a", 0, 0, 0], ["Mg", "4g", 0, 0.3346, 0], ["Mg", "4h", 0, 0.1674, 0.5], ["Co", "2d", 0, 0.5, 0.5], ["O", "4i", 0.2467, 0, 0.7537], ["O", "8j", 0.2473, 0.1688, 0.2478]], "relaxed_in": "r²SCAN+U (U = 2.3 eV on Co)", "starting_structure": "a calculated one from the Alexandria database"}, "values": {"gap_slope_with_pressure_meV_per_GPa": -7.0, "gap_slope_with_log_volume_eV": 1.2, "least_direct_gap_slope_with_log_volume_eV": 1.16, "log_moment_slope_with_log_volume": 0.0, "hydrostatic_bulk_modulus_GPa": 171}, "ground_state": {"method": "r²SCAN+U", "program": "dft", "energy_above_hull_meV_per_atom": 2, "band_gap_eV": 3.44, "magnetic_order": "antiferromagnetic"}, "notes_on_the_results": {"notes": ["With 2% less and more volume (steps of 0.02 in ln V), and the shape and atoms relaxed, in the same magnetic order, the pressure changes by +3.56 and −3.28 GPa, which is a bulk modulus of 171 GPa. Each 1% of volume changes a by 0.33%, b by 0.34% and c by 0.33%, and the angles too.", "The r²SCAN+U gap changes by −25 meV when squeezed and by +23 meV when stretched, so dE/d ln V is 1.20 eV and dE/dP is −7.0 meV per GPa.", "The least direct gap changes by −24 meV when squeezed and by +22 meV when stretched, so its dE/d ln V is 1.16 eV and its dE/dP is −6.8 meV per GPa.", "The integral of the spin density's size, which is 0.26 μB per atom, changes by +0.01% when squeezed and by −0.01% when stretched, so d ln m/d ln V is 0.00."]}, "run_times": {"this_property": ["r²SCAN+U relaxation in a fixed cell, 7 runs (24 atoms, 196 k-points, spin-polarised): from 23 s (1 step) to 51 s (3 steps) on 16 vCPUs (AMD EPYC), summing to 4.5 min.", "r²SCAN+U single point with band energies, 3 runs (24 atoms, 196 k-points, bands at 57 k-points, spin-polarised): 21 to 29 s each on 16 vCPUs (AMD EPYC), summing to 75 s.", "Together these used 93 vCPU-minutes."]}}